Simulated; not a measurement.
{"formula": "TlHg6Se4Br5", "space_group": "I4/m", "property": "orbital make-up of the electronic states", "method": {"name": "r²SCAN+rVV10, with Löwdin's projections of the states", "program": "our DFT code", "known_error": "In our tests on 61 crystals, our DFT code and VASP agreed within 0.05 eV on a centre and 1 point on a share nine times in ten, but another choice of orbitals often changes a share by 10 to 60% of itself, and typically moves a centre by 0.1 eV, or by 0.3 for an early metal's d and 0.7 for a metal's p."}, "notes": ["Our DFT code projects the states on free atoms' orbitals, made orthogonal by Löwdin's method, and our own script averages over energy, so counts and shares are approximate.", "A shell's centre is the mean energy of the middle 80% of its filled states, over all its element's atoms, and its marks are the means around their 10% and 90% points. Its count includes its share of the bonds, so a formally empty shell has one too.", "Energies are from the valence-band top, and states are counted down to −17 eV. A shell may have gaps between its marks, so its centre is a mean and needn't be a level. Weight in a distant band can pull a mark far out, and the centre too.", "The shares of the highest filled and the lowest empty state are means over any states that are degenerate with them. Those within 0.3 eV can differ, since a flatter band nearby can outweigh that state.", "These states are calculated without spin–orbit coupling, which would split Br 4p, Hg 5d, Se 4p and Tl 6p.", "The remaining notes are on the crystal's structure and ground state.", "Without spin–orbit coupling, the gap in r²SCAN+rVV10 of a halide of Tl or Pb is typically about 10% too narrow."], "caution": "Some of these results are doubtful; see the notes after them.", "values": {"filled_shells": {"Tl 6s": {"electrons_per_atom": 2.0, "centre_eV": -3.55, "lower_mark_eV": -4.5, "upper_mark_eV": -0.5}, "Tl 6p": {"electrons_per_atom": 0.8, "centre_eV": null, "lower_mark_eV": null, "upper_mark_eV": -0.9}, "Hg 5d": {"electrons_per_atom": 9.9, "centre_eV": -6.02, "lower_mark_eV": -6.8, "upper_mark_eV": -5.2}, "Se 4p": {"electrons_per_atom": 4.6, "centre_eV": -2.42, "lower_mark_eV": null, "upper_mark_eV": -0.6}, "Br 4p": {"electrons_per_atom": 5.6, "centre_eV": -1.32, "lower_mark_eV": -3.6, "upper_mark_eV": -0.4}}, "shares_within_0.3_eV_of_the_valence_band_top_percent": {"Br 4p": 67, "Se 4p": 20, "Hg 5d": 6, "Tl 6s": 2, "the rest": 4}, "shares_within_0.3_eV_of_the_conduction_band_bottom_percent": {"Se 4p": 28, "Br 4p": 10, "Hg 5d": 3, "Tl 6p": 1, "Tl 6s": 1, "the rest": 57}, "shares_of_the_highest_filled_state_percent": {"Br 4p": 63, "Se 4p": 20, "Hg 5d": 7, "Tl 6s": 6, "the rest": 4}, "shares_of_the_lowest_empty_state_percent": {"Se 4p": 27, "Br 4p": 10, "Hg 5d": 4, "Tl 6s": 2, "the rest": 58}}, "structure": {"cell": {"a": 14.535, "c": 8.727}, "sites": [["Tl", "4d", 0, 0.5, 0.25], ["Hg", "8h", 0.1385, 0.2386, 0], ["Hg", "16i", 0.0396, 0.8229, 0.2667], ["Se", "16i", 0.1319, 0.2068, 0.2843], ["Br", "2a", 0, 0, 0], ["Br", "2b", 0, 0, 0.5], ["Br", "8h", 0.0662, 0.6873, 0], ["Br", "8h", 0.1653, 0.4342, 0]], "relaxed_in": "r²SCAN+rVV10", "starting_structure": "a calculated one from the Materials Project"}, "ground_state": {"method": "r²SCAN+rVV10", "program": "our DFT code", "energy_above_hull_meV_per_atom": 1, "magnetic_order": "none"}, "notes_on_the_results": {"notes": ["Part of Tl 6p lies far down, among the s bands, which pull its lower mark down to −14.0 eV, and can pull its centre too, which comes out at −4.22 eV, so neither is given as a value.", "Part of Se 4p lies far down, among the s bands, which pull its lower mark down to −6.1 eV, so that isn't given as a value.", "The rest of the states lies in shells that aren't named, such as most elements' outer s, or in no orbital, as between the atoms. At the conduction-band bottom it is so large that the named shells are a poor description. Most metals' empty p shells aren't projected on, so their neighbours' counts and shares take in part of that weight."]}, "run_times": {"this_property": ["Our DFT code, r²SCAN+rVV10 single point with density of states (32 atoms, 4×4×4 k-mesh, 8×8×8 k-mesh for the density of states): 3.6 min on 16 vCPUs (Intel Xeon)."]}}